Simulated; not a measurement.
{"formula": "MgCr2Te4", "space_group": "Fd-3m", "property": "electric field gradients and quadrupole couplings", "method": {"name": "r²SCAN+rVV10", "program": "dft", "known_error": "In our tests on 74 crystals, none a known magnet or with a U, 83 quadrupole couplings lay typically 10% from the measured ones, but small ones can be far off, and in four salts with nearly degenerate d orbitals Fe's Mössbauer splittings were mostly 1.6 to 3 times too large."}, "notes": ["The gradients are for atoms at rest. Vzz is the tensor's principal value of largest size. A coupling is the size of eQVzz/h, for the isotope's tabulated quadrupole moment Q (Stone, IAEA, INDC(NDS)-0833, 2021).", "Spin–orbit coupling is left out, which can move the gradients at and beside Te. In our tests it moved some heavy elements' by next to nothing, and Bi's in Bi₂Se₃ by over half.", "The gradients are those of the magnetic state, whose order, uneven filling of the orbitals or slight distortion can give a site a gradient or an asymmetry that the structure's symmetry forbids. Where it makes a site's atoms differ, the largest is given. An NQR line leaves out the hyperfine field of that order, which would split it.", "The remaining notes are on the crystal's structure and ground state.", "Without a U, the gap in r²SCAN+rVV10 of a compound with moments on an open d shell can be several times too narrow.", "With spin–orbit coupling a gap in r²SCAN+rVV10 is usually too narrow, so it needn't be nearer the real one than the gap without.", "r²SCAN+rVV10 can choose the wrong magnetic order, or give one to a crystal that really has none."], "values": {"sites": {"Mg": {"Vzz_1e21_V_per_m2": 0.0}, "Cr": {"Vzz_1e21_V_per_m2": -0.95, "asymmetry": 0.0, "Vzz_axis": "along ⟨111⟩", "isotope": "53Cr", "quadrupole_coupling_size_MHz": 3.45, "highest_NQR_line_MHz": 1.73}, "Te": {"Vzz_1e21_V_per_m2": 0.23, "asymmetry": 0.0}}}, "structure": {"origin_choice": 2, "cell": {"a": 11.572}, "sites": [["Mg", "8a", 0.125, 0.125, 0.125], ["Cr", "16d", 0.5, 0.5, 0.5], ["Te", "32e", 0.2626, 0.2626, 0.2626]], "relaxed_in": "r²SCAN+rVV10", "starting_structure": "a calculated one, made by putting other elements into a structure from the Materials Project or the Crystallography Open Database and relaxing it with the learned potential PET-OMat"}, "ground_state": {"method": "r²SCAN+rVV10", "program": "dft", "energy_above_hull_meV_per_atom": 16, "magnetic_order": "ferromagnetic"}, "notes_on_the_results": {"notes": ["Among the atoms of Cr, Vzz lies along 4 different directions.", "By Löwdin's projections, Cr's d orbitals hold 4.80 electrons, and dxy + dx²−y² − (dxz + dyz)/2 − dz² is −0.02, with z along the axis of Vzz. These counts move charge from anions to cations, so they compare only between sites with like neighbours, and to about 0.03 electron. A positive imbalance makes Vzz more positive, but uneven p orbitals, which aren't counted, often outweigh it."]}, "run_times": {"this_property": ["r²SCAN+rVV10 single point with electric field gradients (14 atoms, 128 k-points, spin-polarised): 50 s on 4 vCPUs (AMD EPYC).", "r²SCAN+rVV10 single point (14 atoms, 128 k-points, spin-polarised): 68 s on 4 vCPUs (AMD EPYC).", "Together these used 7.9 vCPU-minutes."]}}